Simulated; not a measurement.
{"series": "H, at the dangling bond that H168 leaves in a stack of Al₂O₃ on Al₀.₂₅Ga₀.₇₅N(0001), and in stacks of the same bonding, by the channel's share of Al", "what_changes": "the channel's share of Al", "about": "These values are gathered from the members' own records, and the series may have further members that aren't given here. A pair of members is compared in the methods that have both. The methods disagree on it if two put it in opposite orders, each by more than any stated margin, and it's otherwise too close to tell if one is within that margin. Signs are counted likewise. A percentage is null where the mean size is within the margin. Agreement between methods doesn't show that they're right.", "quantities": [{"quantity": "the binding energy against the free atoms or radicals, in eV, with the Fermi level at mid-gap in the material that each member names", "methods_and_checks": [{"for": ["0%: a dangling bond on N, backed by three Ga, with GaN"], "about": "Plane-wave PAW DFT, with waves that fade out about a cutoff of 510 eV and end at 561, the one k-point (¼, ¼, ¼) and 0.01 eV of Gaussian smearing. The meta-GGA r²SCAN and the screened hybrid HSE06 each relaxed all the atoms, at a fixed lattice. The learned potential PET-MAD proposed the forms. Each defect is in its lowest held charge, and a group such as OH is whole unless a note says otherwise. A layer's band edges are calculated apart, in the same functional on a k-mesh, and lined up by the potential at its inner atoms. They are the bulk material's, and lack a thin layer's confinement, though a monolayer's are those of the lone sheet. A crystal's have r²SCAN's shift from spin–orbit coupling, which nothing else has, and a glass's lie in the tails of its bands. Against 10 measured activation energies of H₂'s reaction with dangling bonds and of the H's loss, with zero-point terms, HSE06 was 0.35 eV off on average (16% of their size). That missed our marks, but beat predicting no change between like cases. The others' mean misses were: HISS 0.36 eV (17%), r²SCAN 0.39 eV (18%). At the Si and Ge of a channel, its barriers counted from H₂ in the gas were on average 0.33 eV too low (21%), and its energies to free an H atom 0.48 eV too high (18%). Some of the measured barriers count from H₂ dissolved in the oxide, which could move that first error by 0.1 eV (6%) either way. Those are all in Si, SiGe, SiC or SiO₂, and no other material's, passivant's or step's energy was checked. r²SCAN's anharmonic X–H stretches were on average 2.6% from 12 measured ones, some of them on free surfaces. That failed our check, as it did no better between like cases than predicting no change. Against 10 measured levels of dangling bonds at Si and SiC under SiO₂, HSE06 was 0.58 eV off on average (28% of the gap). That failed our check, as it did no better between like cases than predicting no change. On Si its +1/0 levels were on average 0.31 eV too low (28%), and its 0/−1 levels 0.13 eV too high (12%). On SiC those of a C adatom over a second-layer C, which may not be the measured centre, were 2.01 eV too high (62%). On the hollow site, which was tried afterwards, its +1/0 level was 0.43 eV too low (13%), and its 0/−1 level 0.92 eV too high (28%). Against 46 measured levels of main-group defects in bulk crystals, placed in the middle of such stacks' channels, HSE06 gave a value for 43, and was 0.13 eV off on average (7% of the gap). That missed our marks, but beat predicting no change between like cases. Against 24 measured levels of transition metals placed likewise, HSE06 was 0.18 eV off on average (13% of the gap). That passed our check. Against 9 measured levels in insulators, which are less surely assigned, HSE06 gave a value for 7, and was 0.54 eV off on average (8% of the insulator's calculated gap), mostly too low. That missed our marks, but beat predicting no change between like cases. Against 36 measured valence offsets at insulators, HSE06 was 0.73 eV off on average (36% of their size), mostly too low. That missed our marks, but beat predicting no change between like cases. HSE06's isotropic hyperfine couplings were a median of 22% from 9 measured ones. That missed our marks, but beat predicting no change between like cases. For Al₂O₃ on GaN(0001), the HSE06 barrier for holes from GaN into amorphous Al₂O₃, at its (0001) face, is 0.65 eV (60%) under the median of 5 laboratories' measurements, which span 1.4 eV. For Al₂O₃ on GaN(0001), the HSE06 barrier for holes from GaN into amorphous Al₂O₃, at its (000-1) face, is 0.56 eV (28%) under one laboratory's measurement. For Al₂O₃ on GaN(0001), the HSE06 barrier for electrons from GaN into amorphous Al₂O₃, at its (0001) face, is 0.40 eV (18%) under one laboratory's measurement. On Al₂O₃ on GaN(0001): The disorder of so small a cell leaves a built-in field of about 0.9 V/nm in the film, in HSE06, which shifts its levels with depth. The Al₂O₃ has partly ordered, following the crystal, with its O in five planes, so it is no true glass, though its band edges are taken as the glass's."}, {"for": ["25%: a dangling bond on N, backed by three Al, with Al₀.₂₅Ga₀.₇₅N"], "about": "Plane-wave PAW DFT, with waves that fade out about a cutoff of 510 eV and end at 561, the one k-point (¼, ¼, ¼) and 0.01 eV of Gaussian smearing. The meta-GGA r²SCAN and the screened hybrid HSE06 each relaxed all the atoms, at a fixed lattice. The learned potential PET-MAD proposed the forms. Each defect is in its lowest held charge, and a group such as OH is whole unless a note says otherwise. A layer's band edges are calculated apart, in the same functional on a k-mesh, and lined up by the potential at its inner atoms. They are the bulk material's, and lack a thin layer's confinement, though a monolayer's are those of the lone sheet. A crystal's have r²SCAN's shift from spin–orbit coupling, which nothing else has, and a glass's lie in the tails of its bands. Against 10 measured activation energies of H₂'s reaction with dangling bonds and of the H's loss, with zero-point terms, HSE06 was 0.35 eV off on average (16% of their size). That missed our marks, but beat predicting no change between like cases. The others' mean misses were: HISS 0.36 eV (17%), r²SCAN 0.39 eV (18%). At the Si and Ge of a channel, its barriers counted from H₂ in the gas were on average 0.33 eV too low (21%), and its energies to free an H atom 0.48 eV too high (18%). Some of the measured barriers count from H₂ dissolved in the oxide, which could move that first error by 0.1 eV (6%) either way. Those are all in Si, SiGe, SiC or SiO₂, and no other material's, passivant's or step's energy was checked. r²SCAN's anharmonic X–H stretches were on average 2.6% from 12 measured ones, some of them on free surfaces. That failed our check, as it did no better between like cases than predicting no change. Against 10 measured levels of dangling bonds at Si and SiC under SiO₂, HSE06 was 0.58 eV off on average (28% of the gap). That failed our check, as it did no better between like cases than predicting no change. On Si its +1/0 levels were on average 0.31 eV too low (28%), and its 0/−1 levels 0.13 eV too high (12%). On SiC those of a C adatom over a second-layer C, which may not be the measured centre, were 2.01 eV too high (62%). On the hollow site, which was tried afterwards, its +1/0 level was 0.43 eV too low (13%), and its 0/−1 level 0.92 eV too high (28%). Against 46 measured levels of main-group defects in bulk crystals, placed in the middle of such stacks' channels, HSE06 gave a value for 43, and was 0.13 eV off on average (7% of the gap). That missed our marks, but beat predicting no change between like cases. Against 24 measured levels of transition metals placed likewise, HSE06 was 0.18 eV off on average (13% of the gap). That passed our check. Against 9 measured levels in insulators, which are less surely assigned, HSE06 gave a value for 7, and was 0.54 eV off on average (8% of the insulator's calculated gap), mostly too low. That missed our marks, but beat predicting no change between like cases. Against 36 measured valence offsets at insulators, HSE06 was 0.73 eV off on average (36% of their size), mostly too low. That missed our marks, but beat predicting no change between like cases. HSE06's isotropic hyperfine couplings were a median of 22% from 9 measured ones. That missed our marks, but beat predicting no change between like cases. For Al₂O₃ on Al₀.₂₅Ga₀.₇₅N(0001), the HSE06 barrier for holes from Al₀.₂₅Ga₀.₇₅N into amorphous Al₂O₃, at its (0001) face, is 0.77 eV (77%) under the median of 2 laboratories' measurements. For Al₂O₃ on Al₀.₂₅Ga₀.₇₅N(0001), the HSE06 barrier for electrons from Al₀.₂₅Ga₀.₇₅N into amorphous Al₂O₃, at its (0001) face, is 0.64 eV (30%) under one laboratory's measurement. On Al₂O₃ on Al₀.₂₅Ga₀.₇₅N(0001): The disorder of so small a cell leaves a built-in field of about 0.6 V/nm in the film, in HSE06, which shifts its levels with depth. The Al₂O₃ has partly ordered, following the crystal, with its O in five planes, so it is no true glass, though its band edges are taken as the glass's."}], "members": [{"member": "0%: a dangling bond on N, backed by three Ga, with GaN", "note": "At mid-gap HSE06 has the charge −1 when bare, and 0 with the passivant.", "HSE06": 4.73, "HISS": 4.77, "r²SCAN": 4.57}, {"member": "25%: a dangling bond on N, backed by three Al, with Al₀.₂₅Ga₀.₇₅N", "note": "At mid-gap HSE06 has the charge −1 when bare, and 0 with the passivant. ", "HSE06": 4.47, "HISS": 4.51, "r²SCAN": 4.31}], "agreement": {"margin": 0.05, "all methods": {"on_each_member's_sign": {"agree": 2, "disagree": 0}, "on_each_pair's_order": {"agree": 1, "disagree": 0}}, "HISS against HSE06": {"on_each_member's_sign": {"agree": 2, "disagree": 0}, "on_each_pair's_order": {"agree": 1, "disagree": 0}, "mean_difference": 0.04, "mean_absolute_difference_as_percent_of_the_mean_size": 0.9, "mean_absolute_difference_in_changes_between_members_as_percent_of_their_mean_size": 0.0}, "r²SCAN against HSE06": {"on_each_member's_sign": {"agree": 2, "disagree": 0}, "on_each_pair's_order": {"agree": 1, "disagree": 0}, "mean_difference": -0.16, "mean_absolute_difference_as_percent_of_the_mean_size": 3.5, "mean_absolute_difference_in_changes_between_members_as_percent_of_their_mean_size": 0.0}}}, {"quantity": "the energy that passivation takes up, in eV, with atoms exchanged with their elements and the Fermi level at mid-gap in the material that each member names", "methods_and_checks": [{"for": ["0%: a dangling bond on N, backed by three Ga, with GaN"], "about": "Plane-wave PAW DFT, with waves that fade out about a cutoff of 510 eV and end at 561, the one k-point (¼, ¼, ¼) and 0.01 eV of Gaussian smearing. The meta-GGA r²SCAN and the screened hybrid HSE06 each relaxed all the atoms, at a fixed lattice. The learned potential PET-MAD proposed the forms. Each defect is in its lowest held charge, and a group such as OH is whole unless a note says otherwise. A layer's band edges are calculated apart, in the same functional on a k-mesh, and lined up by the potential at its inner atoms. They are the bulk material's, and lack a thin layer's confinement, though a monolayer's are those of the lone sheet. A crystal's have r²SCAN's shift from spin–orbit coupling, which nothing else has, and a glass's lie in the tails of its bands. Against 10 measured activation energies of H₂'s reaction with dangling bonds and of the H's loss, with zero-point terms, HSE06 was 0.35 eV off on average (16% of their size). That missed our marks, but beat predicting no change between like cases. The others' mean misses were: HISS 0.36 eV (17%), r²SCAN 0.39 eV (18%). At the Si and Ge of a channel, its barriers counted from H₂ in the gas were on average 0.33 eV too low (21%), and its energies to free an H atom 0.48 eV too high (18%). Some of the measured barriers count from H₂ dissolved in the oxide, which could move that first error by 0.1 eV (6%) either way. Those are all in Si, SiGe, SiC or SiO₂, and no other material's, passivant's or step's energy was checked. r²SCAN's anharmonic X–H stretches were on average 2.6% from 12 measured ones, some of them on free surfaces. That failed our check, as it did no better between like cases than predicting no change. Against 10 measured levels of dangling bonds at Si and SiC under SiO₂, HSE06 was 0.58 eV off on average (28% of the gap). That failed our check, as it did no better between like cases than predicting no change. On Si its +1/0 levels were on average 0.31 eV too low (28%), and its 0/−1 levels 0.13 eV too high (12%). On SiC those of a C adatom over a second-layer C, which may not be the measured centre, were 2.01 eV too high (62%). On the hollow site, which was tried afterwards, its +1/0 level was 0.43 eV too low (13%), and its 0/−1 level 0.92 eV too high (28%). Against 46 measured levels of main-group defects in bulk crystals, placed in the middle of such stacks' channels, HSE06 gave a value for 43, and was 0.13 eV off on average (7% of the gap). That missed our marks, but beat predicting no change between like cases. Against 24 measured levels of transition metals placed likewise, HSE06 was 0.18 eV off on average (13% of the gap). That passed our check. Against 9 measured levels in insulators, which are less surely assigned, HSE06 gave a value for 7, and was 0.54 eV off on average (8% of the insulator's calculated gap), mostly too low. That missed our marks, but beat predicting no change between like cases. Against 36 measured valence offsets at insulators, HSE06 was 0.73 eV off on average (36% of their size), mostly too low. That missed our marks, but beat predicting no change between like cases. HSE06's isotropic hyperfine couplings were a median of 22% from 9 measured ones. That missed our marks, but beat predicting no change between like cases. For Al₂O₃ on GaN(0001), the HSE06 barrier for holes from GaN into amorphous Al₂O₃, at its (0001) face, is 0.65 eV (60%) under the median of 5 laboratories' measurements, which span 1.4 eV. For Al₂O₃ on GaN(0001), the HSE06 barrier for holes from GaN into amorphous Al₂O₃, at its (000-1) face, is 0.56 eV (28%) under one laboratory's measurement. For Al₂O₃ on GaN(0001), the HSE06 barrier for electrons from GaN into amorphous Al₂O₃, at its (0001) face, is 0.40 eV (18%) under one laboratory's measurement. On Al₂O₃ on GaN(0001): The disorder of so small a cell leaves a built-in field of about 0.9 V/nm in the film, in HSE06, which shifts its levels with depth. The Al₂O₃ has partly ordered, following the crystal, with its O in five planes, so it is no true glass, though its band edges are taken as the glass's."}, {"for": ["25%: a dangling bond on N, backed by three Al, with Al₀.₂₅Ga₀.₇₅N"], "about": "Plane-wave PAW DFT, with waves that fade out about a cutoff of 510 eV and end at 561, the one k-point (¼, ¼, ¼) and 0.01 eV of Gaussian smearing. The meta-GGA r²SCAN and the screened hybrid HSE06 each relaxed all the atoms, at a fixed lattice. The learned potential PET-MAD proposed the forms. Each defect is in its lowest held charge, and a group such as OH is whole unless a note says otherwise. A layer's band edges are calculated apart, in the same functional on a k-mesh, and lined up by the potential at its inner atoms. They are the bulk material's, and lack a thin layer's confinement, though a monolayer's are those of the lone sheet. A crystal's have r²SCAN's shift from spin–orbit coupling, which nothing else has, and a glass's lie in the tails of its bands. Against 10 measured activation energies of H₂'s reaction with dangling bonds and of the H's loss, with zero-point terms, HSE06 was 0.35 eV off on average (16% of their size). That missed our marks, but beat predicting no change between like cases. The others' mean misses were: HISS 0.36 eV (17%), r²SCAN 0.39 eV (18%). At the Si and Ge of a channel, its barriers counted from H₂ in the gas were on average 0.33 eV too low (21%), and its energies to free an H atom 0.48 eV too high (18%). Some of the measured barriers count from H₂ dissolved in the oxide, which could move that first error by 0.1 eV (6%) either way. Those are all in Si, SiGe, SiC or SiO₂, and no other material's, passivant's or step's energy was checked. r²SCAN's anharmonic X–H stretches were on average 2.6% from 12 measured ones, some of them on free surfaces. That failed our check, as it did no better between like cases than predicting no change. Against 10 measured levels of dangling bonds at Si and SiC under SiO₂, HSE06 was 0.58 eV off on average (28% of the gap). That failed our check, as it did no better between like cases than predicting no change. On Si its +1/0 levels were on average 0.31 eV too low (28%), and its 0/−1 levels 0.13 eV too high (12%). On SiC those of a C adatom over a second-layer C, which may not be the measured centre, were 2.01 eV too high (62%). On the hollow site, which was tried afterwards, its +1/0 level was 0.43 eV too low (13%), and its 0/−1 level 0.92 eV too high (28%). Against 46 measured levels of main-group defects in bulk crystals, placed in the middle of such stacks' channels, HSE06 gave a value for 43, and was 0.13 eV off on average (7% of the gap). That missed our marks, but beat predicting no change between like cases. Against 24 measured levels of transition metals placed likewise, HSE06 was 0.18 eV off on average (13% of the gap). That passed our check. Against 9 measured levels in insulators, which are less surely assigned, HSE06 gave a value for 7, and was 0.54 eV off on average (8% of the insulator's calculated gap), mostly too low. That missed our marks, but beat predicting no change between like cases. Against 36 measured valence offsets at insulators, HSE06 was 0.73 eV off on average (36% of their size), mostly too low. That missed our marks, but beat predicting no change between like cases. HSE06's isotropic hyperfine couplings were a median of 22% from 9 measured ones. That missed our marks, but beat predicting no change between like cases. For Al₂O₃ on Al₀.₂₅Ga₀.₇₅N(0001), the HSE06 barrier for holes from Al₀.₂₅Ga₀.₇₅N into amorphous Al₂O₃, at its (0001) face, is 0.77 eV (77%) under the median of 2 laboratories' measurements. For Al₂O₃ on Al₀.₂₅Ga₀.₇₅N(0001), the HSE06 barrier for electrons from Al₀.₂₅Ga₀.₇₅N into amorphous Al₂O₃, at its (0001) face, is 0.64 eV (30%) under one laboratory's measurement. On Al₂O₃ on Al₀.₂₅Ga₀.₇₅N(0001): The disorder of so small a cell leaves a built-in field of about 0.6 V/nm in the film, in HSE06, which shifts its levels with depth. The Al₂O₃ has partly ordered, following the crystal, with its O in five planes, so it is no true glass, though its band edges are taken as the glass's."}], "members": [{"member": "0%: a dangling bond on N, backed by three Ga, with GaN", "note": "At mid-gap HSE06 has the charge −1 when bare, and 0 with the passivant.", "HSE06": -2.46, "HISS": -2.51, "r²SCAN": -2.24}, {"member": "25%: a dangling bond on N, backed by three Al, with Al₀.₂₅Ga₀.₇₅N", "note": "At mid-gap HSE06 has the charge −1 when bare, and 0 with the passivant. ", "HSE06": -2.2, "HISS": -2.25, "r²SCAN": -1.98}], "agreement": {"margin": 0.05, "all methods": {"on_each_member's_sign": {"agree": 2, "disagree": 0}, "on_each_pair's_order": {"agree": 1, "disagree": 0}}, "HISS against HSE06": {"on_each_member's_sign": {"agree": 2, "disagree": 0}, "on_each_pair's_order": {"agree": 1, "disagree": 0}, "mean_difference": -0.05, "mean_absolute_difference_as_percent_of_the_mean_size": 2.1, "mean_absolute_difference_in_changes_between_members_as_percent_of_their_mean_size": 0.0}, "r²SCAN against HSE06": {"on_each_member's_sign": {"agree": 2, "disagree": 0}, "on_each_pair's_order": {"agree": 1, "disagree": 0}, "mean_difference": 0.22, "mean_absolute_difference_as_percent_of_the_mean_size": 9.4, "mean_absolute_difference_in_changes_between_members_as_percent_of_their_mean_size": 0.0}}}]}